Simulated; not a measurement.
{"material": "amorphous Na₂Si₂O₅", "defect": "Ce in place of Si", "method": "These results are calculated by density functional theory, in the hybrid HSE06 unless a key names another functional. The film is modelled by 6 periodic cells, with no surface, which were chosen from 8 for a low energy, a wide gap and few dangling bonds. First the learned potential PET-MAD-S 1.6 quenched them from the melt at about 70 K/ps, with springs to keep hot anions from pairing. r²SCAN then aged each by keeping whichever of over 100 local disturbances lowered it, and r²SCAN+rVV10 relaxed it to zero stress. Plain r²SCAN then relaxed its atoms once more. Each site is a random Si atom of a cell. The film only relaxes about the defect, and isn't melted or annealed with it, so an impurity that was there during growth may be bonded otherwise. Our plane-wave PAW DFT code relaxed each charge at fixed volume and spin, first in r²SCAN (500 eV) from distorted starts and from the neighbouring charges' structures, and then in HSE06 (450 eV) from the best of those, at the k-point (¼, ¼, ¼), with Γ too for the band edges. Spin–orbit coupling and zero-point motion are left out. Charged cells have Kumagai and Oba's correction, and vertical levels that of Gake et al., both in our own code, with the film's dielectric constants from perturbation theory in r²SCAN, at Γ in one to three of its cells.", "known_error": "In our tests, mostly on vacancies, H and main-group guests in oxides and nitrides, a site's thermodynamic level in HSE06 moved by 0.05 eV in VASP at the same structures (root mean square), by 0.2 in a cell four times as large, and by 0.2 with 60% more starts, which moved a mean of six sites by 0.1. Most hardly moved, and a few by 1 eV or more. Those starts moved HSE06's vertical levels by 0.4 eV, and formation energies in both HSE06 and r²SCAN by 0.2, apart from two sites in Si₃N₄. Where we compared them, HSE06's gaps of such cells lay from about 1.5 eV under measured ones (SiO₂ and AlN) to about 1 over (Nb₂O₅), so whether a level near an edge is in a real film's gap isn't settled.", "check_against_measurements": "In HSE06, eleven vertical levels in amorphous oxides were 0.9 eV from measured absorption, photoemission and detrapping energies (root mean square), which misses our bar of 0.6, though an absorption also has the attraction that these leave out. The error in a change was 1.2 eV, against 2.1 for predicting none. HSE06's thermodynamic levels in two silicate glasses failed against redox potentials in melts: under 80% of pairs were in order, and changes were worse than predicting none. A melt compensates each charge and these cells don't, and the errors follow the defect's charge, by about 1 eV for each unit.", "warnings": ["Some of these results are doubtful; see the notes after them."], "definitions": "A level is the Fermi level at which two relaxed charges are equal in energy, whatever barrier lies between them. A vertical level keeps the atoms of its first charge, and has no attraction between electron and hole. Each method's edges are its own highest filled and lowest empty levels of the same cell with nothing added. They can be tail states, and they and the film's own traps can lie on the miscoordinated atoms that a fast quench leaves. U is the level at which a charge gains an electron less that at which it loses one. It is given only at sites where every carrier is on or beside the defect, and the spin on the Ce changes in both steps with no bond between anions made or broken, so its mean needn't be the difference of the mean levels. A carrier counts as spread if under about half of it lies in a sphere of 15 atoms' volume. So small a cell can't hold a shallow, hydrogen-like state. A state with no unpaired electron is spin-restricted. Each method has its own state of each charge, which is the lowest that it found, except that one with a spread carrier has to be 0.7 eV lower to count, and one with a carrier trapped elsewhere 0.5 eV. Charges that weren't tried can be lower, as the film itself can trap further carriers. A bond is any contact within 0.45 Å of the covalent radii's sum that no third atom bridges at over 80°. Formation energies have the Fermi level at the method's own valence edge, and exchange atoms with fcc Ce and Si. They leave out what the glass itself gained, where undoing the defect shows a gain. If the Ce held all the change, its formal valence would be the charge plus 4. An atom's spin or share is that in its Voronoi cell.", "charges_tried": ["+1", "0", "−1"], "site": "4 of 6", "place_angstrom": [5.8, 4.47, 9.32], "bonds_of_the_Si_that_was_there_in_r2scan": "O at 1.57, O at 1.64, O at 1.65, O at 1.65 Å", "the_host_cells_atoms_by_number_of_bonds_in_r2scan": {"Na": {"3": 2, "4": 4, "5": 11, "6": 4, "7": 3}, "O": {"2": 6, "3": 26, "4": 25, "5": 3}, "Si": {"4": 23, "5": 1}}, "structure_before_relaxing_made_from_the_r2scan_host": {"lattice_angstrom": [[11.979, -0.107, 0.102], [-0.11, 11.663, -0.756], [0.1, -0.754, 10.701]], "positions_angstrom": {"Na1": [10.06, 8.78, 4.88], "Na2": [3.01, 3.9, 7.26], "Na3": [8.87, 1.45, 6.38], "Na4": [2.79, -0.72, 6.94], "Na5": [0.81, 0.96, 9.03], "Na6": [0.35, 2.75, 1.32], "Na7": [8.26, 4.17, 7.59], "Na8": [4.36, 3.99, 1.01], "Na9": [5.95, 9.19, 5.97], "Na10": [5.93, 3.46, 3.63], "Na11": [4.58, 9.47, 8.42], "Na12": [6.23, 9.68, 1.9], "Na13": [5.85, 2.31, 6.67], "Na14": [-0.14, 7.69, 1.16], "Na15": [5.5, 5.45, 6.14], "Na16": [10.51, 7.25, 8.48], "Na17": [10.69, 4.93, 2.88], "Na18": [8.75, 2.42, 1.41], "Na19": [1.35, 10.47, -0.29], "Na20": [11.74, 0.45, 2.73], "Na21": [11.02, 4.67, 9.72], "Na22": [2.39, 4.93, 2.98], "Na23": [3.9, 8.23, 4.08], "Na24": [8.61, 9.91, 6.82], "O25": [7.21, 0.75, 10.57], "O26": [9.81, 11.14, 5.2], "O27": [2.82, 2.3, 9.33], "O28": [6.65, 10.34, 8.09], "O29": [8.81, 7.08, 3.24], "O30": [7.63, 1.98, 8.19], "O31": [7.61, 3.11, 5.49], "O32": [0.32, 2.95, 9.92], "O33": [3.77, 0.68, 5.04], "O34": [5.17, 1.22, 8.88], "O35": [2.49, 10.08, 3.59], "O36": [5.2, 4.11, 7.92], "O37": [1.27, 9.04, 7.24], "O38": [7.43, 10.7, -0.05], "O39": [3.94, -0.12, 2.51], "O40": [5.6, 7.64, 9.91], "O41": [11.76, 10.46, 8.97], "O42": [-0.06, 2.94, 3.5], "O43": [8.32, 3.89, 3.02], "O44": [3.04, -0.36, 9.18], "O45": [4.33, 3.3, 5.3], "O46": [4.82, 5.25, 2.79], "O47": [2.55, 6.84, 7.8], "O48": [1.67, 0.9, 1.46], "O49": [9.1, 10.98, 8.84], "O50": [0.27, 8.79, 4.18], "O51": [10.59, 8.97, 7.1], "O52": [7.96, 8.37, 5.36], "O53": [8.16, 7.83, 9.18], "O54": [2.13, 4.8, 9.23], "O55": [4.75, 5.17, 10.37], "O56": [0.64, 6.38, 3.09], "O57": [6.32, 3.17, 10.19], "O58": [0.54, 9.81, 1.71], "O59": [1.88, 2.41, 5.31], "O60": [11.37, 6.59, 5.56], "O61": [3.71, 8.85, 6.36], "O62": [6.17, 7.38, 3.71], "O63": [8.19, 8.51, 1.17], "O64": [10.05, 9.18, 10.45], "O65": [0.26, 4.26, 5.9], "O66": [2.0, 7.21, 5.28], "O67": [9.77, 6.29, 0.89], "O68": [10.52, 0.94, 0.97], "O69": [7.03, 6.24, 1.5], "O70": [6.13, 7.31, 7.34], "O71": [2.17, 4.29, 0.93], "O72": [7.05, 5.53, 9.14], "O73": [5.1, 10.18, 3.71], "O74": [2.99, 7.13, 10.35], "O75": [0.46, 6.87, 9.61], "O76": [10.3, 5.19, 7.61], "O77": [9.89, 4.49, 5.06], "O78": [3.38, 2.36, 3.03], "O79": [4.04, 1.73, 0.57], "O80": [4.74, 7.66, 1.61], "O81": [12.28, -0.51, 7.29], "O82": [11.4, 1.66, 6.0], "O83": [7.55, 5.63, 5.01], "O84": [12.2, 11.25, 3.94], "Si85": [6.73, 7.11, 8.76], "Si86": [8.43, 9.39, -0.15], "Si87": [4.41, 7.48, 0.02], "Si88": [3.35, 2.24, 4.68], "Si89": [1.92, 6.42, 9.26], "Si90": [0.32, 2.86, 5.03], "Si91": [3.16, 1.19, 1.85], "Si92": [3.84, 11.02, 3.31], "Si93": [6.64, 1.77, 9.39], "Si94": [8.52, 6.92, 1.62], "Si95": [10.92, 5.12, 6.16], "Si96": [1.83, 3.43, 10.12], "Si97": [8.35, 4.19, 4.58], "Si98": [3.75, 0.97, 9.65], "Si99": [0.58, 7.19, 4.44], "Si100": [2.41, 8.01, 6.68], "Si101": [11.39, 0.02, 5.98], "Si102": [7.5, 10.91, 9.28], "Si103": [10.37, 10.7, 9.85], "Si104": [5.69, 6.5, 2.39], "Si105": [7.66, 7.16, 4.43], "Si106": [11.87, 9.79, 7.44], "Si107": [0.89, 9.98, 3.22], "Ce108": [5.8, 4.47, 9.32]}}, "gap_in_hse06_ev": 5.27, "gap_in_r2scan_ev": 4.22, "levels": [{"charges": "+1/0", "above_valence_edge_in_hse06_ev": 0.71, "below_conduction_edge_in_hse06_ev": 4.56, "above_valence_edge_in_r2scan_ev": -0.01, "notes_on_hse06": ["Here a carrier lies mainly on the film's atoms beyond the defect's first neighbours at charge +1, in a trap that the film has anyway or that the defect made."]}, {"charges": "0/−1", "above_valence_edge_in_hse06_ev": 3.77, "below_conduction_edge_in_hse06_ev": 1.49, "above_valence_edge_in_r2scan_ev": 3.27}], "vertical_levels": [{"from_charge": "0", "to_charge": "−1", "above_valence_edge_in_hse06_ev": 5.21, "below_conduction_edge_in_hse06_ev": 0.05}, {"from_charge": "−1", "to_charge": "0", "above_valence_edge_in_hse06_ev": 2.35, "below_conduction_edge_in_hse06_ev": 2.92}], "states_in_hse06": [{"charge": "+1", "unpaired_electrons": 1, "carriers": "some trapped elsewhere in the film", "lowest_of_the_charges_tried_at_fermi_levels": "below 0.71 eV", "formation_energy_in_r2scan_ev": 0.39, "correction_included_in_hse06_ev": 0.49, "bonds_of_the_added_Ce": "O at 1.89, O at 2.14, O at 2.25, O at 2.46, O at 2.63, O at 2.65, O at 2.86 Å", "atoms_with_most_spin": [{"atom": "O70", "spin": 0.63, "from_the_added_atom_angstrom": 4.6, "bonds": "Si at 1.63, Na at 2.35, Na at 2.37, Na at 2.40 Å"}, {"atom": "O28", "spin": 0.32, "from_the_added_atom_angstrom": 5.5, "bonds": "Si at 1.59, Na at 2.24, Na at 2.50 Å"}], "other_minima": [{"uncorrected_energy_over_this_in_hse06_ev": 0.72, "unpaired_electrons": 1, "carriers": "on or beside the defect"}], "unpaired_electrons_tried_in_either_method": [1], "starts": {"HSE06": 4, "r²SCAN": 12}, "largest_force_ev_per_angstrom": 0.032, "relaxed_positions_of_atoms_that_moved_over_0.15_angstrom": {"Na1": [9.88, 9.2, 4.82], "Na2": [2.38, 4.49, 6.86], "Na3": [9.02, 1.68, 7.17], "Na4": [2.73, -0.66, 6.6], "Na5": [1.17, 0.76, 9.03], "Na6": [0.4, 2.7, 1.12], "Na7": [8.3, 4.63, 7.66], "Na8": [4.01, 4.12, 1.17], "Na9": [5.85, 9.21, 5.48], "Na10": [6.22, 3.46, 2.55], "Na11": [4.43, 9.84, 8.22], "Na12": [6.07, 9.83, 1.77], "Na13": [5.86, 2.05, 6.28], "Na14": [-0.19, 7.46, 1.15], "Na15": [5.3, 4.83, 5.12], "Na16": [10.73, 7.17, 8.33], "Na17": [10.55, 4.88, 2.93], "Na18": [9.02, 1.97, 2.08], "Na19": [1.07, 10.0, -0.31], "Na20": [11.97, 0.36, 2.57], "Na21": [10.79, 4.22, 9.75], "Na22": [2.06, 4.93, 2.99], "Na23": [3.71, 8.14, 3.97], "Na24": [8.42, 9.48, 7.16], "O25": [7.46, 0.8, 10.87], "O26": [9.88, 11.6, 5.32], "O27": [3.33, 2.64, 9.62], "O28": [6.55, 10.53, 8.45], "O29": [8.81, 6.91, 3.29], "O30": [7.85, 2.77, 8.95], "O31": [7.79, 3.09, 5.95], "O32": [0.6, 2.81, 9.56], "O33": [3.31, 0.64, 4.66], "O34": [5.6, 1.56, 8.94], "O35": [2.35, 9.91, 3.45], "O36": [4.61, 4.02, 7.15], "O38": [7.6, 10.72, 0.17], "O39": [3.8, -0.39, 2.26], "O40": [5.61, 7.81, 10.11], "O42": [0.0, 2.9, 3.36], "O43": [8.29, 3.62, 3.29], "O44": [3.34, 0.17, 8.51], "O45": [4.93, 2.74, 4.4], "O46": [4.75, 5.37, 2.87], "O48": [1.69, 0.65, 0.91], "O50": [0.11, 8.78, 4.27], "O53": [8.19, 7.85, 9.4], "O54": [2.23, 4.92, 9.17], "O55": [4.62, 5.33, 10.53], "O56": [0.43, 6.39, 3.18], "O57": [6.11, 3.05, 10.94], "O58": [0.31, 9.63, 1.71], "O59": [2.27, 3.04, 4.79], "O60": [11.32, 6.58, 5.74], "O63": [8.4, 8.52, 1.33], "O65": [0.38, 4.32, 5.73], "O67": [9.7, 6.15, 0.91], "O70": [6.3, 8.5, 7.67], "O71": [1.86, 4.53, 0.9], "O72": [6.62, 5.97, 8.41], "O73": [4.94, 10.25, 3.64], "O74": [2.99, 7.34, 10.35], "O76": [10.48, 5.01, 7.68], "O78": [3.22, 2.16, 2.5], "O79": [4.21, 1.28, 0.26], "O80": [4.7, 7.81, 1.74], "O82": [12.09, 1.69, 5.95], "O84": [12.09, 11.17, 3.83], "Si85": [6.67, 7.48, 8.89], "Si86": [8.59, 9.41, 0.02], "Si87": [4.37, 7.63, 0.14], "Si88": [3.5, 2.18, 4.12], "Si90": [0.6, 2.96, 4.82], "Si91": [3.15, 0.9, 1.45], "Si92": [3.62, 10.92, 3.11], "Si93": [6.88, 2.05, 9.97], "Si96": [1.92, 3.54, 10.04], "Si97": [8.34, 4.04, 4.81], "Si98": [4.08, 1.16, 9.47], "Si99": [0.42, 7.18, 4.53], "Si101": [11.54, 0.16, 5.94], "Si102": [7.6, 10.96, 9.55], "Si107": [0.72, 9.85, 3.19], "Ce108": [5.35, 4.18, 8.89]}}, {"charge": "0", "unpaired_electrons": 0, "lowest_of_the_charges_tried_at_fermi_levels": "above 0.71 eV and below 3.77 eV", "formation_energy_in_r2scan_ev": 0.38, "bonds_of_the_added_Ce": "O at 1.91, O at 2.15, O at 2.16, O at 2.44, O at 2.55, O at 2.65, O at 2.95 Å", "unpaired_electrons_tried_in_either_method": [0], "starts": {"HSE06": 1, "r²SCAN": 9}, "largest_force_ev_per_angstrom": 0.031, "relaxed_positions_of_atoms_that_moved_over_0.15_angstrom": {"Na1": [9.86, 9.37, 4.88], "Na2": [2.4, 4.56, 6.87], "Na3": [8.89, 1.51, 7.22], "Na4": [2.71, -0.65, 6.65], "Na5": [1.17, 0.71, 9.15], "Na6": [0.36, 2.69, 1.16], "Na7": [8.37, 4.49, 7.75], "Na8": [3.99, 4.09, 1.19], "Na9": [5.86, 9.12, 5.52], "Na10": [6.25, 3.52, 2.56], "Na11": [4.68, 9.71, 8.12], "Na12": [6.05, 9.82, 1.71], "Na13": [5.86, 2.09, 6.32], "Na14": [-0.31, 7.56, 1.15], "Na15": [5.32, 4.89, 5.17], "Na16": [10.66, 7.2, 8.37], "Na17": [10.5, 4.91, 2.92], "Na18": [8.95, 1.88, 2.09], "Na19": [1.12, 10.03, -0.29], "Na20": [12.02, 0.41, 2.65], "Na21": [10.8, 4.23, 9.75], "Na22": [2.06, 5.01, 2.99], "Na23": [3.72, 8.15, 4.0], "Na24": [8.24, 9.25, 7.24], "O25": [7.44, 0.79, 10.95], "O26": [9.92, 11.7, 5.24], "O27": [3.27, 2.61, 9.63], "O28": [6.66, 10.71, 8.26], "O29": [8.79, 6.88, 3.19], "O30": [7.88, 2.66, 8.99], "O31": [7.81, 3.1, 5.98], "O32": [0.55, 2.78, 9.61], "O33": [3.37, 0.65, 4.7], "O34": [5.56, 1.6, 8.97], "O35": [2.38, 9.92, 3.46], "O36": [4.6, 4.06, 7.16], "O39": [3.81, -0.37, 2.29], "O42": [0.06, 2.9, 3.41], "O43": [8.32, 3.58, 3.31], "O44": [3.34, 0.12, 8.57], "O45": [4.98, 2.78, 4.41], "O46": [4.67, 5.4, 2.89], "O48": [1.7, 0.68, 0.94], "O50": [0.1, 8.82, 4.28], "O51": [10.47, 9.08, 7.07], "O55": [4.52, 5.28, 10.56], "O56": [0.38, 6.44, 3.15], "O57": [6.11, 3.04, 10.96], "O58": [0.32, 9.71, 1.74], "O59": [2.33, 3.08, 4.83], "O60": [11.29, 6.61, 5.72], "O61": [3.58, 8.91, 6.22], "O65": [0.41, 4.38, 5.73], "O67": [9.63, 6.15, 0.82], "O68": [10.62, 0.86, 1.05], "O70": [6.13, 8.04, 7.45], "O71": [1.83, 4.51, 0.92], "O72": [6.76, 5.72, 8.66], "O73": [4.97, 10.24, 3.64], "O74": [2.96, 7.33, 10.34], "O76": [10.51, 5.03, 7.69], "O78": [3.23, 2.17, 2.54], "O79": [4.22, 1.31, 0.31], "O80": [4.69, 7.81, 1.7], "O82": [12.19, 1.73, 6.02], "Si85": [6.6, 7.32, 8.74], "Si87": [4.35, 7.6, 0.1], "Si88": [3.55, 2.21, 4.15], "Si90": [0.65, 3.0, 4.86], "Si91": [3.16, 0.92, 1.48], "Si92": [3.65, 10.93, 3.14], "Si93": [6.87, 2.01, 10.02], "Si97": [8.36, 4.04, 4.83], "Si98": [4.07, 1.14, 9.5], "Si99": [0.39, 7.22, 4.51], "Si101": [11.58, 0.22, 5.98], "Si102": [7.59, 11.02, 9.46], "Si107": [0.74, 9.89, 3.22], "Ce108": [5.32, 4.13, 8.93]}}, {"charge": "−1", "unpaired_electrons": 1, "carriers": "on or beside the defect", "lowest_of_the_charges_tried_at_fermi_levels": "above 3.77 eV", "formation_energy_in_r2scan_ev": 3.65, "correction_included_in_hse06_ev": 0.12, "bonds_of_the_added_Ce": "O at 2.05, O at 2.26, O at 2.28, O at 2.57, O at 2.66, O at 2.73 Å", "atoms_with_most_spin": [{"atom": "Ce108", "spin": 0.99}], "other_minima": [{"uncorrected_energy_over_this_in_hse06_ev": 0.06, "unpaired_electrons": 1}], "unpaired_electrons_tried_in_either_method": [1], "starts": {"HSE06": 2, "r²SCAN": 10}, "largest_force_ev_per_angstrom": 0.045, "relaxed_positions_of_atoms_that_moved_over_0.15_angstrom": {"Na1": [9.87, 9.35, 4.9], "Na2": [2.37, 4.5, 6.88], "Na3": [8.77, 1.45, 7.27], "Na4": [2.75, -0.66, 6.65], "Na5": [1.26, 0.7, 9.17], "Na6": [0.4, 2.69, 1.19], "Na7": [8.36, 4.46, 7.78], "Na8": [4.03, 4.15, 1.17], "Na9": [5.88, 9.13, 5.52], "Na10": [6.3, 3.61, 2.57], "Na11": [4.72, 9.75, 8.13], "Na12": [6.0, 9.91, 1.66], "Na13": [5.71, 2.2, 6.24], "Na14": [-0.28, 7.47, 1.14], "Na15": [5.21, 4.91, 5.14], "Na16": [10.66, 7.16, 8.41], "Na17": [10.49, 4.86, 2.95], "Na18": [8.96, 1.88, 2.1], "Na19": [1.11, 9.96, -0.29], "Na20": [12.04, 0.37, 2.62], "Na21": [10.57, 3.95, 9.75], "Na22": [2.17, 5.12, 3.0], "Na23": [3.74, 8.17, 4.01], "Na24": [8.26, 9.27, 7.26], "O25": [7.48, 0.8, 10.99], "O26": [9.93, 11.71, 5.29], "O27": [3.26, 2.56, 9.71], "O28": [6.7, 10.74, 8.27], "O29": [8.79, 6.88, 3.2], "O30": [8.04, 2.65, 9.12], "O31": [7.78, 3.09, 6.01], "O32": [0.56, 2.76, 9.64], "O33": [3.34, 0.69, 4.66], "O34": [5.64, 1.64, 9.03], "O35": [2.36, 9.94, 3.5], "O36": [4.47, 3.98, 6.98], "O38": [7.55, 10.72, 0.07], "O39": [3.8, -0.41, 2.29], "O43": [8.35, 3.56, 3.34], "O44": [3.44, 0.16, 8.5], "O45": [4.95, 2.78, 4.23], "O46": [4.61, 5.51, 2.91], "O48": [1.71, 0.58, 0.87], "O50": [0.1, 8.79, 4.3], "O52": [8.06, 8.25, 5.31], "O55": [4.52, 5.32, 10.67], "O56": [0.36, 6.4, 3.19], "O57": [6.18, 3.04, 11.09], "O58": [0.34, 9.63, 1.75], "O59": [2.29, 3.11, 4.69], "O60": [11.32, 6.59, 5.79], "O61": [3.59, 8.89, 6.23], "O65": [0.38, 4.34, 5.71], "O67": [9.62, 6.11, 0.84], "O68": [10.66, 0.88, 1.04], "O70": [6.16, 8.11, 7.47], "O71": [1.82, 4.53, 0.95], "O72": [6.86, 5.78, 8.62], "O73": [4.95, 10.28, 3.67], "O74": [3.0, 7.37, 10.31], "O75": [0.52, 7.02, 9.65], "O76": [10.53, 4.98, 7.73], "O78": [3.15, 2.13, 2.45], "O79": [4.25, 1.2, 0.27], "O80": [4.71, 7.92, 1.71], "O82": [12.24, 1.7, 5.99], "Si85": [6.65, 7.34, 8.73], "Si87": [4.37, 7.63, 0.1], "Si88": [3.51, 2.22, 4.05], "Si90": [0.63, 2.98, 4.81], "Si91": [3.16, 0.85, 1.42], "Si92": [3.64, 10.95, 3.14], "Si93": [6.93, 2.08, 10.1], "Si97": [8.33, 4.03, 4.86], "Si98": [4.14, 1.15, 9.5], "Si99": [0.39, 7.19, 4.55], "Si101": [11.59, 0.21, 5.99], "Si102": [7.62, 11.04, 9.47], "Si104": [5.57, 6.66, 2.41], "Si107": [0.73, 9.86, 3.24], "Ce108": [5.29, 4.18, 8.85]}}], "notes_on_the_results": {"warnings": ["HSE06 often shares a hole between two O in silica, as at five of our six sites of Al there, where spin resonance finds it on one."]}}